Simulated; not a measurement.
{"formula": "Sr2InGa2", "space_group": "P4/mbm", "property": "orbital make-up of the electronic states", "method": {"name": "r²SCAN, with Löwdin's projections of the states", "program": "our DFT code", "known_error": "In our tests on 61 crystals, our DFT code and VASP agreed within 0.05 eV on a centre and 1 point on a share nine times in ten, but another choice of orbitals often changes a share by 10 to 60% of itself, and typically moves a centre by 0.1 eV, or by 0.3 for an early metal's d and 0.7 for a metal's p."}, "notes": ["Our DFT code projects the states on free atoms' orbitals, made orthogonal by Löwdin's method, and our own script averages over energy, so counts and shares are approximate.", "A shell's centre is the mean energy of the middle 80% of its filled states, over all its element's atoms, and its marks are the means around their 10% and 90% points. Its count includes its share of the bonds, so a formally empty shell has one too.", "Energies are from the Fermi level, and states are counted down to −17 eV. A shell may have gaps between its marks, so its centre is a mean and needn't be a level. Weight in a distant band can pull a mark far out, and the centre too.", "Densities of states are of both spins, and are converged to about 5%, except beside narrow peaks and in dips. Those at the Fermi level are averaged over about 0.1 eV, so beside a steep edge they take in its tail.", "The rest of the states lies in shells that aren't named, such as most elements' outer s, or in no orbital, as between the atoms. Most metals' empty p shells aren't projected on, so their neighbours' counts and shares take in part of that weight.", "The empty d shell of Sr is projected on for the shares, and not for the counts.", "The d shell of Sr is wide enough to take in part of the neighbours' states, so its weight at the Fermi level can be too high.", "These states are calculated without spin–orbit coupling, which would split In 5p."], "values": {"filled_shells": {"In 5s": {"electrons_per_atom": 1.2, "centre_eV": -5.2, "lower_mark_eV": -7.6, "upper_mark_eV": -2.3}, "In 5p": {"electrons_per_atom": 2.5, "centre_eV": -1.77, "lower_mark_eV": -5.9, "upper_mark_eV": -0.2}, "Ga 4s": {"electrons_per_atom": 1.4, "centre_eV": -5.89, "lower_mark_eV": -7.8, "upper_mark_eV": -2.5}, "Ga 4p": {"electrons_per_atom": 2.5, "centre_eV": -1.78, "lower_mark_eV": -5.6, "upper_mark_eV": -0.2}}, "states_at_the_fermi_level_per_eV_per_atom": 0.75, "mean_states_per_eV_per_atom_in_ranges_from_the_fermi_level": {"−1.5 to 0 eV": 0.67, "−0.3 to 0 eV": 0.81, "0 to 0.3 eV": 0.65, "0 to 1.5 eV": 0.43}, "shares_at_the_fermi_level_percent": {"Ga 4p": 40, "Sr 4d": 38, "In 5p": 14, "Ga 4s": 3, "In 5s": 1, "the rest": 3}, "states_at_the_fermi_level_per_eV_per_atom_of_its_element": {"Sr 4d": 0.72, "In 5s": 0.034, "In 5p": 0.54, "Ga 4s": 0.051, "Ga 4p": 0.75}}, "structure": {"cell": {"a": 7.516, "c": 5.001}, "sites": [["Sr", "4g", 0.1818, 0.6818, 0], ["In", "2b", 0, 0, 0.5], ["Ga", "4h", 0.3799, 0.8799, 0.5]], "relaxed_in": "r²SCAN", "starting_structure": "a calculated one from the Alexandria database"}, "ground_state": {"method": "r²SCAN", "program": "our DFT code", "energy_above_hull_meV_per_atom": 138, "magnetic_order": "none"}, "notes_on_the_results": {"notes": ["Within 1.5 eV of the Fermi level the density of states, per eV and atom and averaged over about 0.1 eV, is highest (0.89) at −1.00 eV. It stays above half of that from −1.28 to +0.47 eV. Within 1.5 eV of the Fermi level it is lowest (0.19) at +1.30 eV."]}, "run_times": {"this_property": ["Our DFT code, r²SCAN single point with density of states, 2 runs (10 atoms, 175 k-points, 1,053-point k-mesh for the density of states): 23 to 41 s each on 16 vCPUs (Intel Xeon).", "Of these, the runs added for the analysis of the shells (methods run: r²SCAN) used 6.1 vCPU-minutes.", "Of these, the runs added for the analysis of the Fermi level (methods run: r²SCAN) used 11 vCPU-minutes.", "A calculation may also rest on runs that weren't added for it."]}}